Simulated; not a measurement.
{"formula": "Hf3GeO8", "space_group": "I-42m", "property": "large polarons", "method": {"name": "r²SCAN, by Fröhlich's model and Feynman's solution of it, from the band masses, the Born charges and the vibrations at Γ", "program": "dft", "known_error": "In our tests on six simple semiconductors and halides, the electrons' coupling lay within 20% of the value that follows from measurements in five (listed by Devreese, arXiv:cond-mat/0004497) and was half of it in CuCl (whose measured phonon we took from memory), and holes, edges of d or f bands and compounds of Pb, Bi or Po weren't tested."}, "notes": ["Spin–orbit coupling is left out. Where an edge is made of the levels of Hf, other than s levels, it can change that carrier's mass severalfold, and the other values change with the mass.", "Masses are in electron masses, at the polar phonons' energy from each band edge, and α is the Fröhlich coupling. The model leaves out short-range forces, which can trap a carrier whatever its α.", "Here k is in the reciprocal vectors of the cell that is given.", "The remaining notes are on the crystal's structure and ground state.", "The gap in r²SCAN is typically 20 to 30% too narrow, by our tests."], "structure": {"cell": {"a": 4.984, "c": 10.441}, "sites": [["Hf", "2a", 0, 0, 0], ["Hf", "4d", 0, 0.5, 0.25], ["Ge", "2b", 0, 0, 0.5], ["O", "8i", 0.1966, 0.1966, 0.1599], ["O", "8i", 0.2148, 0.2148, 0.4113]], "relaxed_in": "r²SCAN", "starting_structure": "a calculated one from the Materials Project"}, "values": {"electron_frohlich_coupling": null, "electron_polaron_binding_meV": null, "electron_polaron_mass_m_e": null, "hole_frohlich_coupling": 3.93, "hole_polaron_binding_meV": 279, "hole_polaron_mass_m_e": 6.9, "mean_longitudinal_polar_phonon_meV": 67}, "ground_state": {"method": "r²SCAN", "program": "dft", "energy_above_hull_meV_per_atom": 12, "magnetic_order": "none"}, "notes_on_the_results": {"notes": ["ε∞ is 4.52 and ε₀ is 22.2, and 1/ε∞ − 1/ε₀, as a mean over directions, is 0.175. The longitudinal polar modes that screen most lie between 34 and 98 meV.", "Electrons, at the zone-boundary point k = (0.5, 0.5, 0): the conductivity mass is 1.5, and α uses ⟨√m⟩² = 1.5. Summed over the polar modes, α is 3.11, and with a mean phonon of 67 meV the length √(ħ/2mω) is 6.2 Å. The polaron is bound by 219 meV, and its mass is 3.2. With the band's anisotropy, the coupling adds to the polaron's mass, to first order, as α = 3.55 would in a round band. By direction and band, the masses run from about 0.97 to 5.3 or more, so one mass stands for them only roughly. None of these numbers for the electrons counts as a value, since in r²SCAN another valley at a point near k = (0.52, 0, 0), or a flat stretch of the band, lies within 0.05 eV of their edge, and the model leaves that out.", "Holes, at the zone-boundary point k = (0, 0, 1): the conductivity mass is 2.7, and α uses ⟨√m⟩² = 2.3, over 2 bands. Summed over the polar modes, α is 3.93, and with a mean phonon of 67 meV the length √(ħ/2mω) is 4.9 Å. The polaron is bound by 279 meV, and its mass is 6.9. The bands' mixing, which is left out, would make the polaron heavier. So heavy a carrier, with so short a length, may really be a small polaron, which this model doesn't describe. Another valley at a point near k = (0.28, 0, 0), 0.12 eV further from the gap, is left out.", "Each band within 0.12 eV of an edge is calculated out to 0.4 Å⁻¹ from it, and interpolated smoothly between the calculated directions. The conductivity mass is from the carriers' mean squared speed in those bands, by Boltzmann's weights. Their kT is set to two fifths of the phonons' energy, so that a parabolic band's current would be carried at that energy.", "For the coupling and the range of masses, a band is taken as a parabola in each direction, which understates α and the polaron's mass where it flattens further out. Where it doesn't reach the phonons' energy, the parabola is fitted where it comes nearest to that, and is rough. In the coupling, a split-off band counts by its Boltzmann factor at 300 K, or is left out if it's over 0.04 eV away and flat in some direction. A polaron's mass is the conductivity mass times the factor that Feynman's whole solution gives for the ellipsoid that best fits its band."]}, "run_times": {"this_property": ["r²SCAN DFPT Γ-point phonons, permittivity and Born charges with their ground state (12 atoms, 75 k-points, 144-point k-mesh for the field's response in a reduced basis): 3.2 min on 16 vCPUs (AMD EPYC).", "r²SCAN single point with band energies, 8 runs (12 atoms, 75 k-points): from 5 s (bands at 9 k-points) to 10 s (bands at 22 k-points) on 4 vCPUs (AMD EPYC), summing to 58 s.", "Together these used 56 vCPU-minutes."]}}